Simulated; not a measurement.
{"formula": "W0.85Pt0.15Se2", "space_group": "P6_3/mmc", "property": "random alloy", "of": {"alloy": "W1-xPtxSe2", "x": 0.15}, "method": {"name": "r²SCAN+rVV10 on a special quasirandom cell of 60 atoms, at 0 K and without the entropy of mixing", "program": "The DFT code, and icet 4.0 for the arrangement", "known_error": "We have no test on such alloys, and in our tests on eight alloys of two metals, the mixing energy missed the measured or fitted one by 17 meV per atom on average, and by 48 in Cu–Au."}, "notes": ["In our tests two codes' mixing energies differed by up to 1.3 meV per atom, which here would be 0.03 eV in the interaction parameter.", "The cell holds only 3 Pt atoms, so it is a rough stand-in for a random alloy.", "The distances are means over each shared site's 6 nearest atoms in the structure that is given, and leave out any bond that the cell has formed since.", "The formation energy is relative to fcc Pt, bcc W and trigonal Se.", "Our list of phases has no other structure of this formula, so none was compared."], "caution": "Some of these results are doubtful; see the notes after them.", "values": {"mixing_energy_meV_per_atom": 46.0, "interaction_parameter_eV_per_shared_site": 1.082, "formation_energy_eV_per_atom": -0.473, "density_g_per_cm3": 8.89, "volume_Å3_per_atom": 21.38, "volume_above_vegards_law_percent": 3.0, "mean_lengths_of_the_given_structures_bonds_Å": {"W–Se": 2.54, "Pt–Se": 2.68}}, "structure": {"cell": {"a": 3.37, "c": 13.044}, "sites": [[{"W": 0.85, "Pt": 0.15}, "2c", "1/3", "2/3", 0.25], ["Se", "4f", "1/3", "2/3", 0.6254]], "relaxed_in": "r²SCAN+rVV10", "starting_structure": "one between the relaxed WSe2 and PtSe2, both begun in the structure of WSe2, which is a measured one from the Crystallography Open Database"}, "ground_state": {"method": "r²SCAN+rVV10", "program": "dft", "energy_above_hull_meV_per_atom": 115}, "notes_on_the_results": {"notes": ["The cell didn't keep the structure that is given, since its atoms moved up to 1.4 Å from their sites, so its values are those of a distorted form.", "The cell has no gap in r²SCAN+rVV10, so HSE06 wasn't run.", "PtSe2 keeps this space group, but differs much from WSe2 in its atoms' places or its cell's shape, and the mixing energy and Vegard's law are taken from that form.", "By a learned potential, WSe2 would distort in this structure and gain 1 meV per atom. Its energy and volume leave that out, while the alloy's cell was free to distort, so the mixing energy may be too low, and the departure from Vegard's law may be the distortion's.", "By a learned potential, PtSe2 would distort in this structure and gain 206 meV per atom. Its energy and volume leave that out, while the alloy's cell was free to distort, so the mixing energy may be too low, and the departure from Vegard's law may be the distortion's.", "Among measured and predicted phases the hull is of WSe2 (P6_3/mmc) and PtSe2 (P-3m1), and lies 69 meV per atom below those end members.", "The mixing energy takes the end members on the cell's own k-points, and would be 45.8 meV per atom with them on their usual meshes. In our tests on small cells of metals, the k-points left errors of up to 4 meV per atom in the mixing energy.", "Neither end member was found to have moments, and the cell was calculated without spin. Another cell, which was started with parallel spins on Pt, gave a mixing energy of 52.7 meV per atom, at x = 0.15.", "The structure is the supercell's average, in WSe2's symmetry, and the atoms lie up to 1.41 Å from its sites. A learned potential took the relaxation's first steps, and DFT finished it."]}, "run_times": {"this_property": ["r²SCAN+rVV10 single point, 9 runs (6 atoms): from 5 s (72 k-points) to 16 s (400 k-points, spin-polarised, light settings) on 4 vCPUs, summing to 88 s.", "r²SCAN+rVV10 single point, 7 runs: from 8 s (12 atoms, 200 k-points, spin-polarised, light settings) to 6.8 min (60 atoms, 90 k-points, spin-polarised) on 16 vCPUs (AMD EPYC), summing to 11 min.", "r²SCAN+rVV10 relaxation, 5 runs (6 atoms): from 3 s (98 k-points, 2 steps) to 14 s (363 k-points, 4 steps) on 4 vCPUs, summing to 44 s.", "r²SCAN+rVV10 relaxation, 4 runs: from 7 s (6 atoms, 484 k-points, 8 steps) to 9.4 min (60 atoms, 32 k-points, spin-polarised, 7 steps) on 16 vCPUs (AMD EPYC), summing to 13 min.", "r²SCAN+rVV10 single point with band energies, 3 runs (6 atoms): from 7 s (98 k-points, bands at 70 k-points) to 16 s (484 k-points, bands at 148 k-points) on 4 vCPUs, summing to 34 s.", "r²SCAN+rVV10+SOC single point with band energies (6 atoms, 72 k-points, bands at 9 k-points): 26 s on 4 vCPUs (Intel Xeon).", "The learned potential PET-MAD, first guess at the structure, which DFT may not use (6 atoms): 10 s on 4 vCPUs (AMD EPYC).", "The learned potential PET-OMat, relaxations of the shaken end members, with the choice of their supercell (60 atoms): 2.1 min on 4 vCPUs (AMD EPYC).", "icet and the learned potential PET-OMat, search for a special quasirandom structure, and its relaxation to start DFT from (60 atoms): 84 s on 4 vCPUs (AMD EPYC).", "r²SCAN+rVV10 relaxation, unconverged, 4 runs (60 atoms, 32 k-points): from 6.0 min (6 steps) to 14 min (spin-polarised, 6 steps) on 16 vCPUs (AMD EPYC), summing to 33 min.", "Together these used 16 vCPU-hours.", "Of these, the runs added for a random alloy's supercell (methods run: r²SCAN+rVV10, a learned potential) used 16 vCPU-hours.", "A calculation may also rest on runs that weren't added for it.", "Its runs, timed or not, include those on its pure end members."]}}